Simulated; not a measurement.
{"formula": "Cs6Cr2O7", "space_group": "P2_1/c", "property": "band gap", "method": {"name": "HSE06, without phonons or spin–orbit coupling", "program": "dft", "known_error": "In our tests on 44 magnetic insulators of 3d metals, HSE06 missed the measured gap, mostly an edge of absorption, by 0.7 eV on average, and was usually too wide."}, "notes": ["Excitations within a partly filled d shell can absorb light far below this gap.", "Coordinates of k are in the reciprocal axes of the conventional cell.", "The remaining notes are on the crystal's structure and ground state.", "r²SCAN+U can choose the wrong magnetic order, or give one to a crystal that really has none."], "structure": {"cell": {"a": 7.238, "b": 9.807, "c": 12.167, "beta": 125.62}, "sites": [["Cs", "4e", 0.0993, 0.215, 0.2204], ["Cs", "4e", 0.2967, 0.5263, 0.0494], ["Cs", "4e", 0.4595, 0.145, 0.0846], ["Cr", "4e", 0.1719, 0.6331, 0.6274], ["O", "2a", 0, 0, 0], ["O", "4e", 0.0012, 0.7189, 0.0687], ["O", "4e", 0.2313, 0.5828, 0.7835], ["O", "4e", 0.4228, 0.6598, 0.6386]], "relaxed_in": "r²SCAN+U (U = 1 eV on Cr)", "starting_structure": "a calculated one from the Materials Project"}, "values": {"band_gap_eV": 3.42, "gap_type": "direct", "valence_top_at": "Γ", "conduction_bottom_at": "Γ", "least_direct_gap_eV": 3.42, "sizes_of_the_largest_moments_within_atomic_spheres_μB": {"Cr": 1.5}}, "ground_state": {"method": "r²SCAN+U", "program": "dft", "energy_above_hull_meV_per_atom": 0, "band_gap_eV": 2.0, "magnetic_order": "antiferromagnetic"}, "notes_on_the_results": {"notes": ["The valence bands are as high at the zone-boundary point k = (0, 0.5, 0), to within 0.01 eV."]}, "run_times": {"this_property": ["HSE06 single point with band energies (30 atoms, 12 k-points, bands at 8 k-points, spin-polarised): 4.0 min on 32 vCPUs (AMD EPYC)."]}}